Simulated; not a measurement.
{"formula": "MgTiIrGa", "space_group": "F-43m", "property": "phonon spectrum", "method": {"name": "harmonic phonons by finite displacements in r²SCAN", "program": "Our DFT code for the forces and phonopy 4.13 for the interpolation, with our own scripts for the force constants and sums", "known_error": "In our tests of r²SCAN on insulators without moments, the highest optical frequency at Γ, without any longitudinal shift, was typically 1.3% from the measured one (91 crystals) and the entropy at 298 K 1.2% (62), with nine in ten within about 6 and 4%, but one soft polar mode was 30% too low."}, "notes": ["The force constants are from frozen waves at 8 distinct wavevectors, on a superlattice that is at least 17 Å across.", "The LO–TO splitting is from Born charges and ε∞ found by perturbation theory in our DFT code with r²SCAN.", "The optical frequencies at Γ are without the shift of the longitudinal modes.", "The sums over the modes are given whether or not the crystal survives to each temperature, and leave out anharmonicity and thermal expansion.", "An instability between the calculated wavevectors could be missed, as could a weak one to a uniform strain.", "The Debye temperature is that of a Debye spectrum with the same mean frequency, and can lie far from the usual one, which rests on the sound waves.", "The dispersion's lines are in the reciprocal axes of the conventional cell, and run from Γ up to the wave that doubles the primitive cell. A point with * is interpolated, which is least sure for the lowest branches, and can make a real mode imaginary. At ζ = 0 the longitudinal modes have their shift for that direction.", "The values leave out spin–orbit coupling.", "The remaining notes are on the crystal's structure and ground state.", "In an intermetallic compound, boride, carbide or silicide of a transition metal, the gap in r²SCAN can be too wide as well as too narrow."], "structure": {"cell": {"a": 6.202}, "sites": [["Mg", "4a", 0, 0, 0], ["Ti", "4c", 0.25, 0.25, 0.25], ["Ir", "4b", 0.5, 0.5, 0.5], ["Ga", "4d", 0.75, 0.75, 0.75]], "relaxed_in": "r²SCAN", "starting_structure": "a calculated one from the Open Quantum Materials Database"}, "values": {"has_imaginary_modes": false, "highest_frequency_cm-1": 378, "optical_frequencies_at_gamma_cm-1": [154, 154, 154, 214, 214, 214, 341, 341, 341], "highest_longitudinal_frequency_at_gamma_cm-1": 342, "frequencies_at_zone_boundary_cm-1": {"X": [88, 88, 139, 139, 144, 178, 206, 206, 288, 306, 368, 368], "L": [91, 91, 128, 128, 130, 169, 221, 221, 236, 351, 351, 360]}, "dispersion_cm-1": {"(ζ, 0, 0)": {"ζ = 0": [0, 0, 0, 154, 154, 187, 214, 214, 240, 341, 341, 342], "ζ = 1/4*": [46, 46, 59, 146, 146, 185, 218, 218, 246, 339, 344, 344], "ζ = 1/2": [82, 82, 106, 131, 131, 182, 217, 217, 260, 331, 354, 354], "ζ = 3/4*": [93, 93, 131, 131, 135, 179, 210, 210, 277, 317, 364, 364], "ζ = 1": [88, 88, 139, 139, 144, 178, 206, 206, 288, 306, 368, 368]}, "(ζ, ζ, 0)": {"ζ = 0": [0, 0, 0, 154, 154, 187, 214, 214, 240, 341, 341, 342], "ζ = 1/4*": [31, 64, 92, 138, 153, 171, 214, 218, 255, 340, 345, 350], "ζ = 1/2": [63, 104, 122, 130, 149, 169, 207, 211, 262, 333, 353, 369], "ζ = 3/4*": [82, 109, 127, 142, 149, 179, 184, 207, 272, 319, 363, 376], "ζ = 1": [88, 88, 139, 139, 144, 178, 206, 206, 288, 306, 368, 368]}, "(ζ, ζ, ζ)": {"ζ = 0": [0, 0, 0, 154, 154, 187, 214, 214, 240, 341, 341, 342], "ζ = 1/8*": [28, 28, 65, 152, 152, 176, 215, 215, 247, 343, 343, 343], "ζ = 1/4": [56, 56, 110, 145, 145, 161, 218, 218, 254, 347, 347, 347], "ζ = 3/8*": [80, 80, 126, 135, 135, 163, 220, 220, 245, 350, 350, 356], "ζ = 1/2": [91, 91, 128, 128, 130, 169, 221, 221, 236, 351, 351, 360]}}, "density_of_states": {"bin_width_cm-1": 20, "percent_of_modes": [0, 0, 1, 3, 9, 6, 14, 8, 8, 4, 13, 0, 3, 5, 0, 1, 6, 9, 9]}, "mean_frequency_cm-1": 206, "mean_frequency_by_element_cm-1": {"Mg": 285, "Ti": 254, "Ir": 114, "Ga": 171}, "debye_temperature_of_the_mean_frequency_K": 395, "widest_gap_cm-1": 18, "branch_groups": [{"branches": 8, "range_cm-1": [0, 221], "kinetic_energy_percent": {"Ir": 37, "Ga": 34, "Ti": 17, "Mg": 12}}, {"branches": 1, "range_cm-1": [236, 288], "kinetic_energy_percent": {"Ti": 73, "Mg": 14}}, {"branches": 3, "range_cm-1": [306, 378], "kinetic_energy_percent": {"Mg": 64, "Ti": 30}}], "zero_point_energy_meV_per_atom": 38.3, "vibrational_free_energy_meV_per_atom": {"50 K": 38, "100 K": 35, "200 K": 20, "298 K": -6, "600 K": -127, "1000 K": -345}, "vibrational_entropy_J_per_K_mol_atoms": {"50 K": 2.4, "100 K": 8.8, "200 K": 20.7, "298 K": 29.4, "600 K": 45.9, "1000 K": 58.5}, "isochoric_heat_capacity_J_per_K_mol_atoms": {"50 K": 5.5, "100 K": 13.4, "200 K": 20.4, "298 K": 22.7, "600 K": 24.3, "1000 K": 24.7}, "isochoric_specific_heat_at_298_K_J_per_g_K": 0.271, "mean_on_site_force_constant_N_per_m": {"Mg": 129, "Ti": 201, "Ir": 164, "Ga": 135}, "rms_displacement_along_one_axis_at_298_K_Å": {"Mg": 0.088, "Ti": 0.068, "Ir": 0.067, "Ga": 0.077}, "rms_displacement_along_one_axis_at_0_K_Å": {"Mg": 0.054, "Ti": 0.04, "Ir": 0.029, "Ga": 0.04}}, "ground_state": {"method": "r²SCAN", "program": "our DFT code", "energy_above_hull_meV_per_atom": 18, "magnetic_order": "none"}, "repeats": [{"of": "harmonic phonons", "report": ["VASP repeated the harmonic phonons with r²SCAN, on our DFT code's structure, at all its wavevectors. The Born charges and ε∞ are our DFT code's.", "Stability of the harmonic phonons in r²SCAN: no mode is imaginary at the wavevectors that were calculated, and the interpolation finds none between them, though it can miss a weak instability to a uniform strain.", "At Γ the optical modes are at 154 (×3), 214 (×3) and 341 (×3) cm⁻¹. That is without the field of a longitudinal wave, which raises no mode above the highest. The whole spectrum's top is 378 cm⁻¹.", "On the zone's boundary, where a wave doubles the cell, the lowest mode at each point is 88 cm⁻¹ at X and 91 cm⁻¹ at L. The softest has 66% of its kinetic energy on Ir and 23% on Ga, and moves the atoms mostly across the wavevector.", "Branches, with each element's share of their kinetic energy: 8 from 0 to 221 cm⁻¹ (37% Ir, 34% Ga, 17% Ti, 12% Mg); 1 from 236 to 288 cm⁻¹ (73% Ti, 14% Mg); 3 from 306 to 378 cm⁻¹ (64% Mg, 30% Ti). The widest gap between them spans 18 cm⁻¹. The lowest gap runs from 221 to 236 cm⁻¹, and the frequency of its upper edge is 1.07 times that of its lower edge.", "The mean frequency is 206 cm⁻¹. By element it is 285 for Mg, 254 for Ti, 114 for Ir and 171 for Ga. At 298 K the root-mean-square displacement along one axis is 0.088 Å for Mg, 0.068 Å for Ti, 0.067 Å for Ir and 0.077 Å for Ga.", "The zero-point energy is 38.3 meV per atom, and the vibrational free energy, with it, is −6 meV per atom at 298 K, −127 at 600 K and −345 at 1000 K. At 298 K the entropy is 29.4 and the heat capacity at constant volume 22.7 J/(K·mol of atoms), which is 91% of 3R. These leave out anharmonicity and thermal expansion.", "For this check both codes moved the atoms by about 0.025 Å, and not the first run's 0.003, so our test by energy that the electrons kept their state is looser. VASP's energy at rest isn't tested, since the codes' energies can't be compared.", "VASP repeated the forces on our DFT code's structure."], "run_times": {"this_calculation": ["Our DFT code, r²SCAN single point, 10 runs: from 23 s (4 atoms, 8×8×8 k-mesh) to 51 s (8 atoms, 256 k-points) on 4 vCPUs (Intel Xeon), summing to 6.5 min.", "Our DFT code, r²SCAN single point, 21 runs (16 atoms, 128 k-points): 9 to 41 s each on 16 vCPUs, summing to 8.2 min.", "phonopy, phonon spectrum and thermal properties from given force constants (4 atoms): 2 s on 4 vCPUs (Intel Xeon)."]}}], "notes_on_the_results": {"notes": ["The zone's boundary is listed only where a wave doubles the cell. The softest mode there has 65% of its kinetic energy on Ir and 23% on Ga, and moves the atoms mostly across the wavevector."]}, "run_times": {"this_property": ["Our DFT code, r²SCAN single point, 11 runs: from 7 s (4 atoms, 8×8×8 k-mesh) to 37 s (8 atoms, 256 k-points) on 4 vCPUs (AMD EPYC), summing to 5.0 min.", "Our DFT code, r²SCAN single point, 21 runs (16 atoms, 128 k-points): 13 to 26 s each on 16 vCPUs, summing to 6.6 min.", "Our DFT code, r²SCAN DFPT permittivity and Born charges with their ground state (4 atoms, 7×7×7 k-mesh, further k-points of its own for the field's response): 14 s on 4 vCPUs (AMD EPYC).", "phonopy, phonon spectrum and thermal properties from given force constants (4 atoms): 2 s on 4 vCPUs (AMD EPYC).", "phonopy, phonon density of states from given force constants (4 atoms): 2 s on 4 vCPUs (AMD EPYC).", "phonopy, phonon dispersion from given force constants (4 atoms): 2 s on 4 vCPUs (AMD EPYC).", "Together these used 2.1 vCPU-hours."]}}